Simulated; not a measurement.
{"formula": "La4IrAu2", "space_group": "C2/m", "property": "plasma frequency and Fermi velocity", "method": {"name": "r²SCAN", "program": "The DFT code and BoltzTraP2 26.3.1", "known_error": "In our tests on 28 metals, its plasma frequencies missed the measured ones by 13% in the median and were mostly too high, most of all in the magnets Fe and FeSn, at 1.7 and 2.6 times the measured."}, "notes": ["BoltzTraP2 interpolated the bands from 2008 irreducible k-points. The sums over the Fermi surface are at 300 K, without spin–orbit coupling. The plasma frequency is Drude's, unscreened. All electrons are taken to have one mean free path λ, which isn't calculated. Correlations that make electrons heavier are left out.", "These are the figures of the magnetic order that is given, and can change much with that order."], "caution": "The crystal's structure or ground state is in some doubt; see the notes after the results.", "values": {"plasma_frequency_eV": 2.68, "rms_fermi_velocity_1e5_m_per_s": 3.11, "resistivity_times_mean_free_path_1e-16_ohm_m2": 22.8, "lowest_plasma_frequency_eV": 2.54, "highest_plasma_frequency_eV": 2.77, "resistivity_times_mean_free_path_along_best_axis_1e-16_ohm_m2": 20.6, "resistivity_times_mean_free_path_along_worst_axis_1e-16_ohm_m2": 26.3, "spin_polarisation_of_current_percent": 1}, "structure": {"cell": {"a": 14.771, "b": 4.589, "c": 6.412, "beta": 100.04}, "sites": [["La", "4i", 0.1575, 0, 0.3136], ["La", "4i", 0.4178, 0, 0.1911], ["Ir", "2a", 0, 0, 0], ["Au", "4i", 0.2302, 0, 0.8415]], "relaxed_in": "r²SCAN", "starting_structure": "a calculated one from the Alexandria database"}, "ground_state": {"method": "r²SCAN", "program": "dft", "energy_above_hull_meV_per_atom": 60, "magnetic_order": "ferromagnetic", "kind_of_order_is_decided_in_this_method": false}, "notes_on_the_results": {"notes": ["The plasma frequency is 2.77 eV along b, 2.74 at 27° from [101] and 2.54 at 16° from [10−1], with a root mean square of 2.68.", "The resistivity times λ is 20.6 × 10⁻¹⁶ Ω m² at 30° from [101], 22.3 along b and 26.3 at 14° from [10−1], with a harmonic mean of 22.8.", "The mean plasma frequency is 1.90 eV for the majority spin and 1.89 eV for the minority spin, which add in squares. In these sums the two spins have 0.52 and 0.35 states per eV and atom, with root-mean-square velocities of 2.85 and 3.46 × 10⁵ m/s. With one relaxation time, the current's spin polarisation is 1%, in favour of the majority spin.", "The remaining notes are on the crystal's structure and ground state.", "The magnetic order is undecided, since the lowest states are too close to rank with confidence. DFT often gives a metal weak moments that the real one lacks, so this one's may not be real."]}, "run_times": {"this_property": ["r²SCAN single point with band energies, 9 runs (7 atoms, 480 k-points, spin-polarised): from 39 s (bands at 112 k-points) to 66 s (bands at 854 k-points) on 16 vCPUs (AMD EPYC), summing to 7.8 min.", "BoltzTraP2, band interpolation and Boltzmann transport, 4 runs (7 atoms, 12 bands): from 4 s (112 irreducible k-points) to 22 s (2,008 irreducible k-points) on 4 vCPUs (Intel Xeon), summing to 37 s.", "Together these used 2.1 vCPU-hours."]}}